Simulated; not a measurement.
{"step": "Cu(C2H5)* + H* → Cu* + C2H6*", "face": "η₂-CuAl(001)", "about": "Part of a network of reactions for the thermal atomic layer deposition of CuAl on itself. The slab was cut from the crystal at rev-vdW-DF2's lattice (a = 12.064, b = 4.085, c = 6.914 Å), and is 11.3 Å thick, with its lowest 70% of atoms held and Al and Cu outermost. That cell is monoclinic, with β = 124.9°. In rev-vdW-DF2 it had the lowest surface energy of 43 endings of 6 low-index faces that aren't polar, each in its smallest cell, at chemical potentials midway between those of the film's equilibria with its two neighbouring solids. In rev-vdW-DF2's tests of this slab with Cl, CO and an adatom, a finer k-mesh than the energies' moved an energy of adsorption by up to 0.02 eV (1.6%), a wider cell (where the site was the same) by 0.01 eV (1.1%), and more held layers by 0.05 eV (3.6%), where the percentages are of those energies' mean size. The film is taken to be this form of the crystal, though it may grow in another, or be amorphous.", "method": "Plane-wave PAW DFT in our DFT code. rev-vdW-DF2 made the structures and vibrations, from starts that learned potentials proposed, and r²SCAN+rVV10, optB88-vdW and RPBE are single points on those structures. optB88-vdW is close kin to rev-vdW-DF2, so their agreement shows little, and RPBE has no dispersion, so it binds large fragments too weakly. A star marks what is adsorbed. Each fragment is alone in its cell on a clean face, where a film that grows is crowded and rough. Energies are electronic, with no zero-point energy unless they say so. The slab is Al60Cu55, with its lowest 80 atoms held, in a cell of 1.23 nm² by 30 Å, with a dipole correction. Its k-mesh is 2×2 shifted for structures and 3×3 shifted for energies, which are extrapolated from a Gaussian smearing of 0.2 eV. Each energy had a search for lower electronic states. rev-vdW-DF2's also tested for a magnet, and the other methods have spin only where it found one. Wavenumbers are with the slab held still, so by the reduced mass the stretch of a bond to one of its atoms is too low, by up to about half where that atom is much the lighter. Reactants and products are each at their lowest found, and apart, from runs that aren't among those timed here. Atoms count as bonded within 1.22 times the sum of their covalent radii plus 0.1 Å, and hollows of different stacking aren't told apart.", "search": "The learned potential PET-MAD began 18 scans and 40 guesses with the bonds half made, and refined the lowest, which it also tried at 24 other places. Another learned potential climbed from 32 copies of the lowest tops. DFT tried 4 of the lowest paths, and a lower one may exist. Moves between sites and conformers are taken to be faster than the step. One calculator jumped between all these structures, which is the likely cause of any warning on its trajectory's energy.", "known_errors": ["Against 15 barriers of small molecules on Ru, Rh, Ir and NiAl, derived from measurements (three are those of functionals that match molecular beams, one of them RPBE), the mean absolute error was 0.41 eV (46% of the mean size) in rev-vdW-DF2, 0.50 (55%) in r²SCAN+rVV10, 0.35 (39%) in optB88-vdW and 0.16 (18%) in RPBE. On average rev-vdW-DF2 put the 7 from the gas 0.56 eV (77%) too low, the 5 splittings on the surface 0.29 eV (31%) too low and the 3 recombinations 0.28 eV (22%) too high. In rev-vdW-DF2, 29 differences between them of over 0.2 eV (0.87 on average) were 58% off, and 86% had the right sign. So rev-vdW-DF2 missed our pass mark (0.2 eV and 25%, with differences under 50% off and 85% right in sign). RPBE met it. Trends between faces are barely tested. No measured case had a halogen, a precursor or a large ligand, or was on Mo or a silicide.", "In all 26 whole reactions that were checked against tabulated enthalpies (of metal halides, carbonyls and RuO₄), all four methods put the way from the gaseous precursor to the film too far uphill, by a mean 1.6 to 1.9 eV a molecule (47% to 57% of the mean size). Their spread doesn't show this error, and how it's shared among the steps is unknown.", "A random 162 steps were searched again on PET-MAD alone, about three times as hard and from another seed. In rev-vdW-DF2 its top was over 0.1 eV lower (about 14% of a typical barrier) in 24, and that much higher in 11. Only 10 of the lower ones were converged saddles that lead to the products, and those were at most 0.5 eV lower.", "As a test of the program alone, VASP made r²SCAN+rVV10 single points on the same structures for 1099 steps of smaller fragments without spin. Its barriers differed from our DFT code's by a mean 0.004 eV (0.6% of their mean size), and by at most 0.03."], "outcome": "The top is a saddle that was converged on DFT's forces, with a negative curvature along its mode. DFT relaxations from its two sides gave the structures before and after it. Those could stop at 0.05 eV/Å, so either may be a shelf and no true minimum.", "top_above_the_reactants_eV": {"rev-vdW-DF2": 1.06, "r²SCAN+rVV10": 1.06, "optB88-vdW": 1.16, "RPBE": 0.95, "range": "0.21 eV, 20% of their mean size (0.10 eV without RPBE)"}, "reaction_energy_eV": {"rev-vdW-DF2": 0.11, "r²SCAN+rVV10": 0.28, "optB88-vdW": 0.12, "RPBE": -0.15, "range": "0.43 eV, 261% of their mean size (0.17 eV without RPBE)", "signs": "differ, but only by RPBE's"}, "rates": {"about": "By transition-state theory, at kT/h over the highest in free energy of the top and the two sides, with no tunnelling, diffusion or count of equivalent paths. Where two fragments meet, a constant is per site, and is to be multiplied by both coverages. The adsorbate's atoms vibrate harmonically on a rigid slab, with imaginary modes and those under 50 cm⁻¹ raised to that, which understates the entropy of what is loosely bound.", "°C": [200, 300, 400], "forward": {"rev-vdW-DF2_zero_point_change_to_the_top_eV": 0.01, "rev-vdW-DF2_prefactor_over_the_top_at_300_°C_per_s": "2.2e+13", "log10_rate_constant_per_s": {"rev-vdW-DF2": [2.0, 4.0, 5.4], "r²SCAN+rVV10": [1.9, 3.9, 5.4], "optB88-vdW": [0.8, 3.0, 4.6], "RPBE": [3.1, 4.9, 6.2], "range": [2.3, 1.9, 1.6], "range_without_RPBE": [1.2, 1.0, 0.8]}}, "backward": {"rev-vdW-DF2_zero_point_change_to_the_top_eV": -0.14, "rev-vdW-DF2_prefactor_over_the_top_at_300_°C_per_s": "2.2e+11", "log10_rate_constant_per_s": {"rev-vdW-DF2": [2.7, 4.2, 5.3], "r²SCAN+rVV10": [4.5, 5.7, 6.5], "optB88-vdW": [1.7, 3.4, 4.6], "RPBE": [1.1, 2.9, 4.2], "range": [3.4, 2.8, 2.3], "range_without_RPBE": [2.8, 2.3, 1.9]}}}, "in_rev-vdW-DF2": {"apart": {"Cu(C2H5)*": "Cu to 3 Al and 2 Cu; C to 1 Al", "H*": "H to 1 Al", "Cu*": "Cu to 3 Al and 2 Cu", "C2H6*": "no bond to the slab"}, "along_the_path": {"before": {"eV_against_the_top_on_the_structures_mesh": -1.25, "parting_Cu1–C2_Å": 2.28, "forming_C2–H9_Å": 2.96, "bonded": "Cu to 3 Al and 2 Cu; C to 1 Al; H to 1 Al"}, "top": {"eV_against_the_top_on_the_structures_mesh": 0.0, "parting_Cu1–C2_Å": 2.11, "forming_C2–H9_Å": 1.65, "bonded": "Cu to 3 Al and 2 Cu"}, "after": {"eV_against_the_top_on_the_structures_mesh": -0.89, "parting_Cu1–C2_Å": 3.1, "forming_C2–H9_Å": 1.12, "bonded": "Cu to 3 Al and 2 Cu"}}, "at_the_top": {"bonds_to_the_slab_Å": {"Cu1–Cu(s)": [2.45, 2.49], "Cu1–Al(s)": [2.51, 2.53, 2.58]}, "own_bonds_Å": {"Cu1–C2": 2.11, "C2–H3": 1.1, "C2–H4": 1.1, "C2–C5": 1.52, "C5–H6": 1.1, "C5–H7": 1.1, "C5–H8": 1.1, "Cu1–H9": 1.55}, "bader_charge_e": -0.62, "bader_charges_e": {"Cu1": -0.26, "C2": -0.16, "H3": 0.03, "H4": 0.01, "C5": 0.04, "H6": -0.01, "H7": -0.01, "H8": -0.0, "H9": -0.26}, "work_function_eV": {"clean": 4.09, "with_it": 3.92}, "d_band_centre_of_the_bonded_atoms_when_clean_eV": -3.68, "largest_move_of_a_slab_atom_Å": 0.21, "wavenumbers_cm-1": "1047i 42 53 98 107 129 148 204 227 375 591 680 871 951 1016 1113 1199 1360 1410 1434 1437 1730 2913 2961 2973 2983 3019", "structure_Å": "Cu1 0.00 0.00 1.11; C2 -0.49 -0.01 3.16; H3 0.29 0.74 3.34; H4 -0.24 -0.90 3.75; C5 -1.89 0.50 3.43; H6 -2.66 -0.21 3.08; H7 -2.08 1.46 2.94; H8 -2.05 0.64 4.51; H9 -0.69 -1.10 1.94; Cu(s) 0.07 0.00 -1.34; Al(s) -1.28 1.80 -0.14; Al(s) 2.25 -0.34 -0.09; Cu(s) 1.19 1.92 0.05; Al(s) -1.13 -2.05 0.21"}}, "notes_on_the_results": {"doubts": ["The minimum just before the top, with the reactants side by side, lies 0.21 eV below them apart, so the barrier from there is that much higher."]}, "run_times": ["a search for a fragment's poses with the learned potential PET-MAD (123 atoms): 1,081 s on 16 vCPUs (AMD EPYC).", "a search for a step's saddles with the learned potential PET-MAD (124 atoms): 4,138 s on 16 vCPUs (Intel Xeon).", "rev-vdW-DF2 search for a saddle and its ends in our DFT code, with the learned potential PET-MAD choosing the steps, 2 runs (124 atoms): 3,374 to 4,395 s each on 16 vCPUs (Intel Xeon).", "rev-vdW-DF2 relaxation of a slab in our DFT code (115 atoms): 109 s on 16 vCPUs (Intel Xeon).", "rev-vdW-DF2 single point on a slab in our DFT code, with a search for lower electronic states, 3 runs (115 to 124 atoms): 36 to 626 s each on 16 vCPUs (AMD EPYC, Intel Xeon).", "r²SCAN+rVV10 single point on a slab in our DFT code, with a search for lower electronic states, 2 runs (115 to 124 atoms): 228 to 286 s each on 16 vCPUs (AMD EPYC).", "optB88-vdW single point on a slab in our DFT code, with a search for lower electronic states, 2 runs (115 to 124 atoms): 135 to 197 s each on 16 vCPUs (Intel Xeon).", "RPBE single point on a slab in our DFT code, with a search for lower electronic states, 2 runs (115 to 124 atoms): 75 to 85 s each on 16 vCPUs (AMD EPYC).", "searches for saddles and their ends with a learned potential, and not DFT (124 atoms): 38 s on one shared H100.", "rev-vdW-DF2 force constants of an adsorbate by finite differences in our DFT code, 2 runs (124 atoms): 1,156 to 2,508 s each on 16 vCPUs (Intel Xeon)."]}